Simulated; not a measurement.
{"formula": "Na2SrP4O12", "space_group": "P4/nbm", "property": "Seebeck coefficient against doping and temperature", "of": {"carriers": "holes"}, "method": {"name": "Boltzmann equation at a constant relaxation time, on r²SCAN's bands with spin–orbit coupling", "program": "The DFT code and BoltzTraP2 26.3.1", "known_error": "In our only tests with gaps over 1 eV in r²SCAN, on three oxides and TiCoSb, whose gaps reach 2.2 eV, it fell short of all 14 measured coefficients, typically by a third. Our checks add no k-points between the lines that a note describes, so a value can occasionally be off by several times what they show, above all where many bands cross near an edge, as in a supercell."}, "notes": ["Each mass is that of one parabolic band with as many holes and the same conductivity or Seebeck coefficient.", "The values without an axis are for grains of all orientations side by side.", "While one sign of carrier conducts, the coefficient depends on how the relaxation time changes with energy, and not on its length. The second set of values has scattering in proportion to the density of states, which in doped crystals missed measurements by more, nearly always falling short, and sometimes had the wrong sign.", "Doping only moves the Fermi level in the static crystal's bands, which is crude at 10²¹ per cm³. Phonon drag and polarons are left out, and whether the crystal can be so doped or so heated isn't calculated.", "The remaining notes are on the crystal's structure and ground state.", "The gap in r²SCAN is typically 20 to 30% too narrow, by our tests."], "caution": "Some of these results are doubtful; see the notes after them.", "values": {"net_doping_per_cm3": [1e+18, 1e+19, 1e+20, 1e+21], "seebeck_coefficient_microvolt_per_K": {"300 K": [588, 391, 201, 55], "600 K": [696, 498, 303, 131], "900 K": [776, 577, 380, 196]}, "seebeck_coefficient_with_scattering_by_density_of_states_microvolt_per_K": {"300 K": [530, 332, 143, -13], "600 K": [629, 431, 235, 52], "900 K": [701, 503, 305, 113]}, "seebeck_coefficient_by_axis_microvolt_per_K": {"a": {"300 K": [577, 379, 187, 13], "600 K": [671, 473, 276, 99], "900 K": [754, 555, 358, 176]}, "c": {"300 K": [602, 405, 217, 85], "600 K": [720, 522, 326, 152], "900 K": [792, 594, 397, 209]}}, "conductivity_over_relaxation_time_1e18_per_ohm_m_s": {"300 K": [0.011, 0.11, 1.0, 5.7], "600 K": [0.0055, 0.055, 0.53, 3.6], "900 K": [0.0029, 0.029, 0.28, 2.3]}, "conductivity_over_relaxation_time_by_axis_1e18_per_ohm_m_s": {"a": {"300 K": [0.0091, 0.09, 0.83, 3.6], "600 K": [0.004, 0.039, 0.37, 2.2], "900 K": [0.0019, 0.018, 0.18, 1.4]}, "c": {"300 K": [0.014, 0.14, 1.4, 9.9], "600 K": [0.0087, 0.086, 0.84, 6.5], "900 K": [0.005, 0.05, 0.49, 4.2]}}, "fermi_level_below_the_valence_band_top_eV": {"300 K": [-0.12, -0.05, 0.01, 0.12], "600 K": [-0.31, -0.19, -0.07, 0.07], "900 K": [-0.55, -0.37, -0.19, 0.0]}, "conductivity_mass_in_electron_masses": {"300 K": [2.6, 2.6, 2.8, 5.0], "600 K": [5.1, 5.1, 5.3, 7.8], "900 K": [9.7, 9.7, 10, 12]}, "seebeck_mass_in_electron_masses": {"300 K": [2.1, 2.1, 2.1, 1.9], "600 K": [2.4, 2.4, 2.4, 2.5], "900 K": [3.0, 3.0, 3.0, 3.1]}, "highest_power_factor_over_relaxation_time_1e10_W_per_m_K2_s": {"300 K": 4.2, "600 K": 6.9, "900 K": 8.9}, "doping_at_that_power_factor_per_cm3": {"300 K": 2e+20, "600 K": 5e+20, "900 K": 1e+21}, "seebeck_coefficient_at_that_power_factor_microvolt_per_K": {"300 K": 163, "600 K": 180, "900 K": 196}, "gap_of_these_bands_eV": 6.3}, "structure": {"origin_choice": 2, "cell": {"a": 9.846, "c": 4.996}, "sites": [["Na", "4e", 0, 0, 0], ["Sr", "2a", 0.25, 0.25, 0], ["P", "8l", 0.5374, 0.25, 0.5], ["O", "8m", 0.1402, 0.8598, 0.3686], ["O", "16n", 0.0368, 0.1879, 0.272]], "relaxed_in": "r²SCAN", "starting_structure": "a measured one from the Crystallography Open Database"}, "ground_state": {"method": "r²SCAN", "program": "dft", "energy_above_hull_meV_per_atom": 0, "magnetic_order": "none"}, "notes_on_the_results": {"notes": ["The bands have a gap of 6.30 eV, against a gap of 6.30 eV without spin–orbit coupling.", "Within 0.3 eV of their top, the valence bands have maxima at Γ (one valley), at A (one valley, 0.23 eV lower), at a point near k = (0, 0, 0.26) (2 valleys, shared by 2 bands, 0.25 eV lower), at R (2 valleys, 0.27 eV lower) and further off at other points. Here k is in the reciprocal axes of the conventional cell. Valleys with a barrier of under 15 meV between them count as one. Where two bands cross, the interpolation can make the crossing look like a valley.", "The sums count the calculated bands' states within 1.2 eV of the band edges, with BoltzTraP2's limit on the Fermi function's argument (fd._FD_XMAX) set to 60. For the second set, our script finds the mean squared velocity at each energy in bins of 0.005 meV, on up to eight randomly shifted k-meshes.", "BoltzTraP2 interpolated the bands from 314 k-points that symmetry leaves distinct, and misses further points near the edges by about 1 meV. The crystal's lattice planes lie up to 9.8 Å apart, so each k-point near a band edge was put on a line of 16 across the zone, at right angles to those planes. As a check, the sums were repeated with lines of half as many, with other random shifts. That changes the given tables of Seebeck coefficients and conductivities by 1% or less, with a coefficient's size taken as at least 86 μV/K and at most 500.", "The highest power factor is sought among the dopings of 10¹⁷ to 10²¹ per cm³ that give the coefficient the carriers' own sign, and leave the Fermi level within 0.5 eV of the gap. At 900 K it is still rising at one of those limits."]}, "run_times": {"this_property": ["r²SCAN+SOC single point with band energies, 3 runs (38 atoms, 24 k-points): from 24 s (bands at 18 k-points) to 88 s (bands at 41 k-points) on 16 vCPUs (Intel Xeon), summing to 2.6 min.", "r²SCAN+SOC single point with band energies, 2 runs (38 atoms, 24 k-points, bands at 131 k-points): 1.8 to 2.2 min each on 16 vCPUs (Intel Xeon).", "BoltzTraP2, band interpolation and Boltzmann transport, 2 runs (38 atoms, 25 bands): 24 s (158 irreducible k-points) and 29 s (314 irreducible k-points) on 4 vCPUs (AMD EPYC).", "BoltzTraP2, band interpolation and search for valleys (38 atoms, 25 bands, 58 irreducible k-points): 2 s on 4 vCPUs (Intel Xeon).", "Together these used 1.8 vCPU-hours."]}}